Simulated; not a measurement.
{"formula": "K2YAcTe4", "space_group": "P2/m", "property": "band gap", "method": {"name": "HSE06, without phonons or spin–orbit coupling, but for the values that name the coupling", "program": "dft", "known_error": "In our tests on 150 semiconductors to which it gave 1 to 4 eV, HSE06 missed the measured gap by 0.3 eV on average, and was up to about 1 eV too narrow in ionic ones."}, "notes": ["The change that spin–orbit coupling makes to the gap is from HSE06 made self-consistent with it.", "In our tests on 16 gaps under 4 eV, HSE06 with the coupling was 0.2 eV narrower than measured on average, and it can be 1 eV narrower in an ionic crystal.", "Coordinates of k are in the reciprocal axes of the conventional cell."], "values": {"band_gap_eV": 2.19, "gap_type": "indirect, but nearly direct", "valence_top_at": "Γ", "conduction_bottom_at": "zone-boundary point k = (0.5, 0.5, −0.5)", "least_direct_gap_eV": 2.21, "least_direct_gap_at": "Γ", "band_gap_with_spin_orbit_eV": 1.88, "least_direct_gap_with_spin_orbit_eV": 1.9}, "structure": {"cell": {"a": 8.061, "b": 4.641, "c": 8.542, "beta": 108.22}, "sites": [["K", "1a", 0, 0, 0], ["K", "1e", 0.5, 0.5, 0], ["Y", "1f", 0, 0.5, 0.5], ["Ac", "1g", 0.5, 0, 0.5], ["Te", "2m", 0.2226, 0, 0.7146], ["Te", "2n", 0.2417, 0.5, 0.2765]], "relaxed_in": "r²SCAN+rVV10", "starting_structure": "a calculated one from the Alexandria database"}, "ground_state": {"method": "r²SCAN+rVV10", "program": "dft", "energy_above_hull_meV_per_atom": 18, "band_gap_eV": 1.82, "band_gap_with_spin_orbit_eV": 1.55, "magnetic_order": "none"}, "run_times": {"this_property": ["HSE06 single point with band energies (8 atoms, 45 k-points, bands at 6 k-points): 14 s on 32 vCPUs (Intel Xeon).", "HSE06 single point with band energies (8 atoms, 12 k-points, bands at 1 k-point): 13 s on 16 vCPUs (Intel Xeon).", "HSE06+SOC single point with band energies (8 atoms, 12 k-points, bands at 1 k-point): 2.6 min on 32 vCPUs (Intel Xeon).", "Together these used 94 vCPU-minutes."]}}